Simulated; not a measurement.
{"formula": "C15H14BrN3O4", "space_group": "P2_1", "property": "refractive index and optical absorption", "method": {"name": "r²SCAN+rVV10 by independent particles, moved to HSE06's gap, without excitons, local fields, phonons or spin–orbit coupling", "program": "dft", "known_error": "In our tests on three crystals of molecules or rare-gas atoms the refractive index was 6 to 9% too high, partly because their relaxed cells are denser than the measured ones."}, "notes": ["Local fields, which are strong in a molecule or a molecular ion, would lower the index most along its bonds, and can halve the birefringence, though they hardly changed a carbonate's.", "The onsets rest on HSE06's gap, which is too narrow in such crystals, and leave out excitons, which lower a real edge and so take back much of that error, or reverse it. In our two tests, that gap lay 0.3 and 0.4 eV above the measured edge of absorption.", "Coordinates of k are in the reciprocal axes of the conventional cell.", "The remaining notes are on the crystal's structure and ground state.", "In a crystal of molecules, the gap in r²SCAN+rVV10 was typically 35 to 45% narrower than by G₀W₀ in our tests."], "caution": "Some of these results are doubtful; see the notes after them.", "structure": {"cell": {"a": 7.204, "b": 12.93, "c": 7.953, "beta": 104.05}, "sites": [["C", "2a", 0.0987, -0.0016, 0.353], ["C", "2a", 0.104, 0.1237, 0.5947], ["C", "2a", 0.1167, 0.489, 0.729], ["C", "2a", 0.162, 0.1429, 0.7693], ["C", "2a", 0.1536, 0.4068, 0.024], ["C", "2a", 0.1622, 0.495, 0.9257], ["C", "2a", 0.1956, 0.8923, 0.3676], ["C", "2a", 0.2035, 0.409, 0.2042], ["C", "2a", 0.228, 0.5854, 0.0181], ["C", "2a", 0.2347, 0.9549, 0.6402], ["C", "2a", 0.2553, 0.0655, 0.8813], ["C", "2a", 0.2707, 0.5, 0.2908], ["C", "2a", 0.2859, 0.5888, 0.1976], ["C", "2a", 0.2919, 0.9699, 0.8179], ["C", "2a", 0.374, 0.3785, 0.7081], ["H", "2a", 0.0312, 0.1789, 0.499], ["H", "2a", 0.1044, 0.3355, 0.9575], ["H", "2a", 0.1347, 0.2184, 0.8158], ["H", "2a", 0.1687, 0.0536, 0.2842], ["H", "2a", 0.1898, 0.5527, 0.6803], ["H", "2a", 0.1932, 0.3388, 0.2756], ["H", "2a", 0.3133, 0.5034, 0.4308], ["H", "2a", 0.3035, 0.0819, 1.0191], ["H", "2a", 0.3372, 0.6606, 0.2624], ["H", "2a", 0.343, 0.8072, 0.5897], ["H", "2a", 0.3636, 0.908, 0.8998], ["H", "2a", 0.4013, 0.3163, 0.6247], ["H", "2a", 0.4271, 0.3557, 0.8432], ["H", "2a", 0.447, 0.4494, 0.6845], ["O", "2a", 0.1051, 0.7032, 0.8015], ["O", "2a", 0.1717, 0.3941, 0.667], ["O", "2a", 0.208, 0.8356, 0.2503], ["O", "2a", 0.3733, 0.7393, 0.9844], ["N", "2a", 0.1389, 0.03, 0.5352], ["N", "2a", 0.2369, 0.6828, 0.9284], ["N", "2a", 0.2649, 0.8731, 0.5422], ["Br", "2a", 0.4722, 0.1663, 0.3572]], "relaxed_in": "r²SCAN+rVV10", "starting_structure": "a measured one from the Crystallography Open Database"}, "values": {"refractive_index_at_long_wavelengths": 1.8, "electronic_permittivity": 3.22, "refractive_index_at_589_nm": 1.85, "refractive_index_at_589_nm_by_polarisation": {"at 6° from a": 1.66, "along b": 1.92, "nearly perpendicular to the ab plane": 1.95}, "birefringence_at_long_wavelengths": 0.261, "birefringence_at_589_nm": 0.291, "abbe_number": 18, "onset_of_direct_absorption_at_1_per_μm_eV": 3.36, "onset_above_band_gap_eV": 0.01, "onset_of_direct_absorption_at_10_per_μm_eV": 3.43, "direct_absorption_at_589_nm_per_μm": 0, "efficiency_of_an_ideal_solar_cell_0.5_μm_thick_by_direct_absorption_percent": 1.5}, "ground_state": {"method": "r²SCAN+rVV10", "program": "dft", "energy_above_hull_meV_per_atom": 327, "magnetic_order": "none"}, "notes_on_the_results": {"notes": ["Every transition is moved up by 0.93 eV, which makes the least direct gap 3.36 eV, as in HSE06. That is also its band gap, to within 0.02 eV.", "The transition across r²SCAN+rVV10's least direct gap, at the zone-boundary point k = (0, 0, 0.5), is weak: its Kane energy 2|p|²/m is 0.02 eV, as a mean over polarisations. The first transition at that point whose mean Kane energy is 1 eV or more lies 2.28 eV higher. But absorption is strong just above that gap, so the transition across the least direct gap doesn't describe the edge.", "The polarisations' onsets lie close together: their spread, from where one reaches 1 per μm to where all do, is 0.02 eV.", "Up to 10 eV, the mean ε₂, smoothed by 0.1 eV, has 5 peaks, of which the lowest in energy and the most prominent are 0.57 at 3.5 eV, 2.2 at 4.5 eV, 3.7 at 6.2 eV and 2.2 at 6.8 eV.", "Spin–orbit coupling, which is left out, narrows the least direct gap by 0.12 eV, and may move the onsets by as much."]}, "run_times": {"this_property": ["HSE06 single point with band energies (74 atoms, 12 k-points, bands at 8 k-points): 76 s on 32 vCPUs (Intel Xeon).", "r²SCAN+rVV10 single point with independent-particle optics (74 atoms, 36 k-points, 18-point k-mesh for the optics, 296 bands, k·p interpolation between the k-points): 93 s on 16 vCPUs (Intel Xeon).", "r²SCAN+rVV10 single point with independent-particle optics (74 atoms, 36 k-points, 1 k-point for the optics, 95 empty bands): 93 s on 16 vCPUs (Intel Xeon).", "Together these used 90 vCPU-minutes."]}}